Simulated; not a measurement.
{"formula": "FeIr5", "space_group": "Amm2", "property": "Mössbauer parameters", "of": {"nucleus": "193Ir"}, "method": {"name": "r²SCAN", "program": "dft", "known_error": "These runs use the DFT code's usual PAW data, as the ground state did."}, "notes": ["The hyperfine field rests on the calculated magnetic order, leaves out its orbital and dipolar parts, which can be as large, and isn't given as a value. It has hardly been tested at this nucleus, and may be several times off.", "Spin–orbit coupling is left out, which can move the gradients at and beside Ir. In our tests it moved some heavy elements' by next to nothing, and Bi's in Bi₂Se₃ by over half.", "The gradients are those of the magnetic state, whose order, uneven filling of the orbitals or slight distortion can give a site a gradient or an asymmetry that the structure's symmetry forbids.", "Where the asymmetry is near 1, the signs and Vzz's axis say little.", "The remaining notes are on the crystal's structure and ground state.", "r²SCAN puts the magnetic metals Cr, Fe and Co too low in energy beside many of their compounds, so one that has been made can seem unstable, most of all where that element is among its competing phases.", "r²SCAN can give a metal moments that are too large, or that the real one lacks, and can choose the wrong order."], "caution": "Some of these results are doubtful; see the notes after them.", "values": {"sites": {"Ir1": {"isomer_shift_mm_per_s": 0.16, "quadrupole_splitting_mm_per_s": -0.5, "Vzz_1e21_V_per_m2": -2.87, "asymmetry": 0.93, "Vzz_axis": "along b (towards a neighbouring Ir)", "contact_hyperfine_field_T": null}, "Ir2": {"isomer_shift_mm_per_s": 0.06, "quadrupole_splitting_mm_per_s": -0.33, "Vzz_1e21_V_per_m2": -2.11, "asymmetry": 0.4, "Vzz_axis": "along b (towards a neighbouring Ir)", "contact_hyperfine_field_T": null}, "Ir3": {"isomer_shift_mm_per_s": 0.25, "quadrupole_splitting_mm_per_s": 0.51, "Vzz_1e21_V_per_m2": 3.31, "asymmetry": 0.12, "Vzz_axis": "along b (towards a neighbouring Ir)", "contact_hyperfine_field_T": null}, "Ir4": {"isomer_shift_mm_per_s": 0.2, "quadrupole_splitting_mm_per_s": 0.87, "Vzz_1e21_V_per_m2": 5.59, "asymmetry": 0.29, "Vzz_axis": "along c", "contact_hyperfine_field_T": null}, "Ir5": {"isomer_shift_mm_per_s": 0.1, "quadrupole_splitting_mm_per_s": 0.35, "Vzz_1e21_V_per_m2": 2.0, "asymmetry": 0.92, "Vzz_axis": "along b (towards a neighbouring Ir)", "contact_hyperfine_field_T": null}}, "mean_isomer_shift_mm_per_s": 0.15}, "structure": {"cell": {"a": 4.361, "b": 2.725, "c": 14.083}, "sites": [["Fe", "2a", 0, 0, 0], ["Ir", "2a", 0, 0, 0.3339], ["Ir", "2a", 0, 0, 0.6623], ["Ir", "2b", 0.5, 0, 0.1079], ["Ir", "2b", 0.5, 0, 0.4448], ["Ir", "2b", 0.5, 0, 0.7782]], "relaxed_in": "r²SCAN", "starting_structure": "a calculated one from the Alexandria database"}, "ground_state": {"method": "r²SCAN", "program": "dft", "energy_above_hull_meV_per_atom": 71, "magnetic_order": "ferromagnetic"}, "notes_on_the_results": {"notes": ["The parameters are for atoms at rest. Velocities are for the γ ray of 73 keV. The splitting has the sign of eQVzz, for the ground level's tabulated quadrupole moment Q of +751 mb (Stone, IAEA, INDC(NDS)-0833, 2021). A site's number counts its element's sites in the structure's order.", "At Ir1 the calculation gives a contact hyperfine field of −40.6 T, counted as positive along the crystal's net spin moment.", "At Ir2, a coarser mesh of k-points changes the quadrupole splitting by 0.05 mm/s.", "At Ir2 the calculation gives a contact hyperfine field of −46.6 T, counted as positive along the crystal's net spin moment.", "At Ir3, a coarser mesh of k-points changes the quadrupole splitting by 0.06 mm/s.", "At Ir3 the calculation gives a contact hyperfine field of −12.8 T, counted as positive along the crystal's net spin moment.", "At Ir4 the calculation gives a contact hyperfine field of −48.8 T, counted as positive along the crystal's net spin moment.", "At Ir5 the calculation gives a contact hyperfine field of −5.1 T, counted as positive along the crystal's net spin moment.", "By Löwdin's projections in the DFT code, Ir1's d orbitals hold 7.89 electrons, and dxy + dx²−y² − (dxz + dyz)/2 − dz² is −0.04, with z along the axis of Vzz; Ir3's d orbitals hold 7.88 electrons, and dxy + dx²−y² − (dxz + dyz)/2 − dz² is +0.08, with z along the axis of Vzz; Ir4's d orbitals hold 7.95 electrons, and dxy + dx²−y² − (dxz + dyz)/2 − dz² is +0.17, with z along the axis of Vzz. These counts move charge from anions to cations, so they compare only between sites with like neighbours, and to about 0.03 electron. A positive imbalance makes Vzz more positive, but uneven p orbitals, which aren't counted, often outweigh it.", "The isomer shift is against Ir metal, from the density at the nucleus by a straight line that is fitted to the measured shifts of 7 sites. So few sites make the known error itself unsure, and five of them are complex ions, which we calculated in salts of our own choice.", "The remaining notes are on the crystal's structure and ground state.", "Another structure of this formula, one from Alexandria in space group Cmmm, lies 49 meV per atom below the crystal."]}, "run_times": {"this_property": ["r²SCAN single point with electric field gradients (6 atoms, 4,800 k-points, spin-polarised): 63 s on 16 vCPUs (Intel Xeon).", "r²SCAN single point with electric field gradients on a coarser k-mesh as a check (6 atoms, 2,250 k-points, spin-polarised): 4.5 min on 4 vCPUs (Intel Xeon).", "r²SCAN single point (6 atoms, 1,280 k-points, spin-polarised): 61 s on 16 vCPUs (AMD EPYC).", "Together these used 51 vCPU-minutes."]}}